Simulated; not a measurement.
{"formula": "Ti6Nb5Pd", "space_group": "Immm", "property": "magnetic moments under pressure", "method": {"name": "r²SCAN, from cells of slightly less and more volume with the shape and atoms relaxed, at 0 K", "program": "dft", "known_error": "In our tests of r²SCAN on three strongly magnetic metals, the net moment's fall with pressure was within 12% of the measured one in two of them, but three times too small in YFe₂, and in 29 crystals whose d ln m/d ln V was 1 or more, another meta-GGA found no magnetic order in half, and typically differed by a factor of two in the rest."}, "caution": "The crystal's structure or ground state is in some doubt; see the notes after the results.", "structure": {"cell": {"a": 4.574, "b": 6.593, "c": 13.553}, "sites": [["Ti", "4g", 0, 0.261, 0], ["Ti", "8l", 0, 0.2447, 0.3357], ["Nb", "2b", 0, 0.5, 0.5], ["Nb", "4i", 0, 0, 0.1608], ["Nb", "4j", 0.5, 0, 0.3258], ["Pd", "2c", 0.5, 0.5, 0]], "relaxed_in": "r²SCAN", "starting_structure": "a calculated one from the Alexandria database"}, "values": {"log_moment_slope_with_log_volume": null, "hydrostatic_bulk_modulus_GPa": null}, "ground_state": {"method": "r²SCAN", "program": "dft", "energy_above_hull_meV_per_atom": 73, "magnetic_order": "antiferromagnetic", "kind_of_order_is_decided_in_this_method": false}, "notes_on_the_results": {"notes": ["Under pressure the cell shears or folds, by up to 10.9%, so no slope is given.", "The remaining notes are on the crystal's structure and ground state.", "The magnetic order is undecided, since the lowest states are too close to rank with confidence. DFT often gives a metal weak moments that the real one lacks, so this one's may not be real."]}, "run_times": {"this_property": ["r²SCAN relaxation in a fixed cell, 4 runs (12 atoms, 432 k-points, spin-polarised): from 53 s (2 steps) to 3.3 min (4 steps) on 16 vCPUs, summing to 8.3 min."]}}